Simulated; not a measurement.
{"formula": "Mg3Te2Se", "space_group": "Cc", "property": "point defect", "of": {"defect": "Te on Se's site"}, "method": {"name": "DD-RSH-CAM supercell at one k-point, with the atoms held where r²SCAN+rVV10 left them after a search in PBEsol, and corrected for its size", "program": "VASP 6.6.1, with our DFT code for the band gap and the permittivities, and pydefect 0.10.1 for the correction"}, "notes": ["Charges from +2 to −2 were calculated, in a supercell of 48 atoms whose images lie 11.7 Å apart. There, at one mean-value k-point, away from Γ, VASP relaxed 16 defect structures with PBEsol, and then, with r²SCAN+rVV10, the best at each charge that the defect held. A relaxation stops, often at its first step in the second functional, once it is predicted to gain under 4 meV more in the first or 8 meV in the second, and that gain is counted. One that runs out of steps may have up to 50 meV left. The size correction (after Kumagai and Oba) uses a static permittivity of 7.1.", "An electron that might trap itself beside it wasn't sought.", "The remaining notes are on the crystal's structure and ground state.", "The gap in r²SCAN+rVV10 is typically 20 to 30% too narrow, by our tests.", "With spin–orbit coupling a gap in r²SCAN+rVV10 is usually too narrow, so it needn't be nearer the real one than the gap without."], "caution": "Some of these results are doubtful; see the notes after them.", "structure": {"cell": {"a": 7.672, "b": 13.301, "c": 7.658, "beta": 109.33}, "sites": [["Mg", "4a", 0, 0.0735, 0], ["Mg", "4a", 0.0055, 0.239, 0.5225], ["Mg", "4a", 0.0302, 0.416, 0.023], ["Te", "4a", 0.3851, 0.0843, 0.1393], ["Te", "4a", 0.3874, 0.254, 0.6392], ["Se", "4a", 0.3868, 0.4202, 0.1406]], "relaxed_in": "r²SCAN+rVV10", "starting_structure": "a calculated one from the Alexandria database"}, "values": {"stable_charges": null, "transition_levels": null}, "ground_state": {"method": "r²SCAN+rVV10", "program": "our DFT code", "energy_above_hull_meV_per_atom": 18, "magnetic_order": "none"}, "notes_on_the_results": {"notes": ["VASP then ran DD-RSH-CAM on three of the defect's structures and on the perfect cell, with the atoms held. Those are the states that were stable in r²SCAN or might become so, and the hybrid hasn't tested any other charge. The valence-band top is the perfect cell's highest level, moved by r²SCAN's step from its k-point to the true top, and the gap of 3.9 eV is DD-RSH-CAM's by our DFT code. These values leave out spin–orbit coupling, which narrows the ground state's gap by 0.19 eV. DD-RSH-CAM's share of exact exchange falls from 100% at short range to 21% at long range, which is the inverse of the crystal's electronic permittivity, and is half way between at 0.4 Å.", "Its levels in DD-RSH-CAM aren't settled, since at a charge of +1 a carrier has a wide orbital, which in so small a cell gains up to 0.3 eV too much by exchange with itself.", "Counting from the valence-band top, the study from r²SCAN+rVV10's energies, in HSE06's gap of 3.2 eV, has (+1/0) at 0.14 eV. That puts (+1/0) 3.06 eV below HSE06's conduction-band bottom. That study's energy at a charge of +1 isn't plain r²SCAN's, whose self-interaction tends to spread a carrier. The trapped hole's energy is taken from its orbital, as calculated in the same structure without that carrier.", "These further numbers aren't settled. By DD-RSH-CAM's own states, at +1, 0 and −2, (+1/0) lies 0.13 eV above the valence-band top. The energy of so spread a hole depends on the cell. At its one k-point, the perfect crystal's highest filled level lies 0.03 eV below the valence-band top, and the hole gains up to 0.33 eV by exchange with itself."], "on_the_method": {"known_error": "This sort of defect wasn't checked systematically, but donors' levels deeper than 0.1 eV were 0.4 eV from measured ones on average, and anion vacancies' 0.2 eV."}}, "run_times": {"this_property": ["Our DFT code, r²SCAN DFPT permittivity and Born charges with their ground state (12 atoms, 36 k-points, further k-points of its own for the field's response): 5.5 min on 4 vCPUs (Intel Xeon Platinum 8488C).", "Our DFT code, RPA@r²SCAN dielectric matrix at one q-point with its ground state (12 atoms, 1 k-point, 1,538 empty bands, 150 eV screening cutoff): 24 s on 16 vCPUs (AMD EPYC).", "Our DFT code, DD-RSH-CAM single point (12 atoms, 3×3×3 k-mesh): 84 s on 16 vCPUs (AMD EPYC).", "Our DFT code, DD-RSH-CAM's screened stand-in single point with band energies (12 atoms, 3×3×3 k-mesh, bands at 3 k-points): 2.4 min on 16 vCPUs (AMD EPYC).", "Our DFT code, r²SCAN single point, 2 runs (12 atoms): 9 s (3×3×3 k-mesh) and 24 s (5×5×5 k-mesh) on 4 vCPUs (AMD EPYC).", "Our DFT code, r²SCAN single point with band energies (12 atoms, 3×3×3 k-mesh, bands at 72 k-points): 13 s on 16 vCPUs (AMD EPYC).", "Our DFT code, r²SCAN single point with band energies (12 atoms, 3×3×3 k-mesh, bands at 13 k-points): 17 s on 4 vCPUs (AMD EPYC).", "Our DFT code, HSE06 single point with band energies (12 atoms, 20 k-points, bands at 2 k-points): 1.7 min on 16 vCPUs (AMD EPYC).", "Our DFT code, r²SCAN single point with band energies (12 atoms, 4×4×4 k-mesh, bands at 4 k-points): 24 s on 4 vCPUs (AMD EPYC).", "Our DFT code, r²SCAN DFPT Γ-point phonons, permittivity and Born charges with their ground state (12 atoms, 3×3×3 k-mesh, further k-points of its own for the field's response): 80 s on 16 vCPUs (AMD EPYC).", "pydefect, finite-size charge corrections, 20 runs: 2 to 3 s each on 4 vCPUs (AMD EPYC), summing to 54 s.", "Its runs, timed or not, include those on the perfect crystal, and the semilocal search for the defect's structures."]}}